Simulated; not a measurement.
{"formula": "LaGaI4", "space_group": "C2/m", "property": "spin–orbit splittings at the band edges", "method": {"name": "r²SCAN with spin–orbit coupling", "program": "dft", "known_error": "In our tests on 11 semiconductors with no atom heavier than tellurium, r²SCAN's split-off energies were typically 5% under the measured ones (in Carrier and Wei, arXiv:cond-mat/0403409), while its gaps are usually too narrow, and its spin splittings have had only one test against measurement (Sakano et al., arXiv:1205.3005)."}, "notes": ["The bands, and so the gap, were made self-consistent with spin–orbit coupling, with no atom moved.", "The crystal has an inversion, which with time reversal keeps every level twofold, so no band's spins are split.", "Coordinates of k are in the reciprocal axes of the conventional cell.", "The remaining notes are on the crystal's structure and ground state.", "The gap of a halide in r²SCAN+rVV10 is typically 25 to 35% too narrow, by our tests."], "values": {"r²SCAN_gap_without_the_coupling_eV": 1.81, "r²SCAN_gap_with_the_coupling_eV": 1.75, "valence_top_at": "zone-boundary point k = (0, 0, 0.5)", "conduction_bottom_at": "zone-boundary point k = (1, 0, 0)", "valence_spin_splitting_meV": 0, "valence_spin_splitting_coefficient_α_eV_Å": 0, "conduction_spin_splitting_meV": 0, "conduction_spin_splitting_coefficient_α_eV_Å": 0}, "structure": {"cell": {"a": 15.832, "b": 4.634, "c": 8.079, "beta": 120.02}, "sites": [["La", "2a", 0, 0, 0], ["Ga", "2d", 0, 0.5, 0.5], ["I", "4i", 0.1263, 0, 0.8043], ["I", "4i", 0.3682, 0, 0.7099]], "relaxed_in": "r²SCAN+rVV10", "starting_structure": "a calculated one from the Alexandria database"}, "ground_state": {"method": "r²SCAN+rVV10", "program": "dft", "energy_above_hull_meV_per_atom": 93, "magnetic_order": "none"}, "notes_on_the_results": {"notes": ["Without the coupling, the valence edge at the zone-boundary point k = (0, 0, 0.5) has three levels within 1.28 eV. With it, the second pair of levels there lies 1.05 eV lower than the first, and the third 1.62 eV lower. The closest fit to one threefold level has a split-off energy of 726 meV. That doesn't count as a value, since levels so far apart may be unrelated, and fit by chance.", "Without the coupling, the conduction edge isn't a threefold level that lies clear of the other bands, so it gets no split-off energy."]}, "run_times": {"this_property": ["r²SCAN single point, 2 runs (6 atoms): 4 s (45 k-points) and 9 s (144 k-points) on 4 vCPUs (AMD EPYC).", "r²SCAN single point with band energies, 3 runs (6 atoms, 45 k-points): from 5 s (bands at 10 k-points) to 24 s (bands at 101 k-points) on 4 vCPUs, summing to 38 s.", "r²SCAN+SOC single point with band energies (6 atoms, 45 k-points, with a search for the band edges over many further k-points): 10 s on 16 vCPUs (Intel Xeon).", "Together these used 6.1 vCPU-minutes."]}}